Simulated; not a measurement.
{"formula": "La4BiTe3", "space_group": "I4/mmm", "property": "electric field gradients and quadrupole couplings", "method": {"name": "r²SCAN+rVV10", "program": "dft", "known_error": "In our tests on 74 crystals, 83 quadrupole couplings of various elements lay typically 10% from the measured ones, and within 25% four times in five, though small ones can be far off."}, "notes": ["The gradients are for atoms at rest. Vzz is the tensor's principal value of largest size. A coupling is the size of eQVzz/h, for the isotope's tabulated quadrupole moment Q (Stone, IAEA, INDC(NDS)-0833, 2021, and for Bi arXiv:2503.19488). A site's number counts its element's sites in the structure's order. The gradients are calculated with harder PAW data than usual, which can change the gradients at elements other than Bi by about a tenth.", "Spin–orbit coupling is left out, which can move the gradients at and beside Bi and Te. In our tests it moved some heavy elements' by next to nothing, and Bi's in Bi₂Se₃ by over half."], "caution": "Some of these results are doubtful; see the notes after them.", "structure": {"cell": {"a": 6.505, "c": 13.002}, "sites": [["La", "4c", 0, 0.5, 0], ["La", "4e", 0, 0, 0.2503], ["Bi", "2a", 0, 0, 0], ["Te", "2b", 0, 0, 0.5], ["Te", "4d", 0, 0.5, 0.25]], "relaxed_in": "r²SCAN+rVV10", "starting_structure": "a calculated one from the Alexandria database"}, "values": {"sites": {"La1": {"Vzz_1e21_V_per_m2": -4.5, "asymmetry": 0.05, "isotope": "139La", "quadrupole_coupling_size_MHz": 22.4, "highest_NQR_line_MHz": 4.8}, "La2": {"Vzz_1e21_V_per_m2": -2.22, "asymmetry": 0.0, "isotope": "139La", "quadrupole_coupling_size_MHz": 11.1, "highest_NQR_line_MHz": 2.37}, "Bi": {"Vzz_1e21_V_per_m2": -1.54, "asymmetry": 0.0, "Vzz_axis": "along c (towards a neighbouring La)", "isotope": "209Bi", "quadrupole_coupling_size_MHz": 15.7, "highest_NQR_line_MHz": 2.62}, "Te1": {"Vzz_1e21_V_per_m2": 0.67, "asymmetry": 0.0}, "Te2": {"Vzz_1e21_V_per_m2": -0.57, "asymmetry": 0.0}}}, "ground_state": {"method": "r²SCAN+rVV10", "program": "dft", "energy_above_hull_meV_per_atom": 0, "magnetic_order": "none"}, "notes_on_the_results": {"notes": ["At Bi, a coarser mesh of k-points changes the gradient by 5%.", "By Löwdin's projections, Bi's p orbital along the axis of Vzz holds 1.29 electrons, and the two across it 1.28 each on average. These counts move charge from anions to cations, so they compare only between sites with like neighbours, and to about 0.03 electron. In our tests an imbalance of under 0.2 electron followed the gradient poorly.", "At La1, La2, Te1 and Te2, a coarser mesh of k-points may change the gradient by up to a quarter, or by 0.04 × 10²¹ V/m² where it is small."]}, "run_times": {"this_property": ["r²SCAN+rVV10 single point with electric field gradients, 2 runs (8 atoms, 800 eV cutoff): 32 s (800 k-points) and 50 s (1,600 k-points) on 16 vCPUs (AMD EPYC).", "r²SCAN+rVV10 single point (8 atoms, 392 k-points): 45 s on 4 vCPUs (AMD EPYC).", "Together these used 25 vCPU-minutes."]}}